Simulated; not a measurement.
{"formula": "Zn2Pd3O8", "space_group": "C2/m", "property": "infrared spectrum", "method": {"name": "r²SCAN, from the harmonic vibrations at Γ and the Born charges", "program": "dft", "known_error": "In our tests of r²SCAN on 200 measured infrared and Raman lines of 41 crystals, half of the frequencies were within 1.6% and nine in ten within 7%, soft ones worst, but no intensity was compared with a measurement."}, "notes": ["By symmetry, the optical modes are 10Ag + 8Bg, seen in Raman spectra alone; and 7Au + 11Bu, seen in infrared spectra alone.", "Only a few kinds of bond are examined in naming a mode's motion, so it may also stretch others.", "The lines are at their harmonic, transverse frequencies. Stability away from Γ wasn't calculated. Intensities are areas, averaged over directions and for a mole of the formula as it's written. A relative one has the largest as 100, and is null where symmetry forbids the line. Brackets give the direction of the field that is absorbed. Only the main shares of the kinetic energy are given.", "The remaining notes are on the crystal's structure and ground state.", "The gap of an oxide of Zn, Cd, In or tetravalent Sn in r²SCAN is often half the real one."], "values": {"infrared_active_lines": 18, "strongest_line_cm-1": 500, "its_intensity_km_per_mol": 1300, "total_intensity_km_per_mol": 7238, "highest_polar_longitudinal_frequency_cm-1": 688, "lines": [{"frequency_cm-1": 121, "symmetry": "Ag", "relative_intensity": null, "raman_active": true, "kinetic_energy": "Zn 97%"}, {"frequency_cm-1": 149, "symmetry": "Au (∥ b)", "relative_intensity": 6, "raman_active": false, "kinetic_energy": "Zn 69%, Pd 25%"}, {"frequency_cm-1": 153, "symmetry": "Bu (⊥ b)", "relative_intensity": 25, "raman_active": false, "kinetic_energy": "Zn 71%, Pd 18%"}, {"frequency_cm-1": 166, "symmetry": "Bg", "relative_intensity": null, "raman_active": true, "kinetic_energy": "Zn 69%, Pd 24%"}, {"frequency_cm-1": 168, "symmetry": "Bu (⊥ b)", "relative_intensity": 5, "raman_active": false, "kinetic_energy": "Pd 39%, Zn 34%, O 27%"}, {"frequency_cm-1": 178, "symmetry": "Ag", "relative_intensity": null, "raman_active": true, "kinetic_energy": "Zn 87%"}, {"frequency_cm-1": 201, "symmetry": "Bg", "relative_intensity": null, "raman_active": true, "kinetic_energy": "Pd 57%, O 32%"}, {"frequency_cm-1": 217, "symmetry": "Bu (⊥ b)", "relative_intensity": 7, "raman_active": false, "kinetic_energy": "Pd 52%, Zn 36%"}, {"frequency_cm-1": 235, "symmetry": "Au (∥ b)", "relative_intensity": 3, "raman_active": false, "kinetic_energy": "Pd 79%, O 17%"}, {"frequency_cm-1": 248, "symmetry": "Bg", "relative_intensity": null, "raman_active": true, "kinetic_energy": "Pd 74%"}, {"frequency_cm-1": 270, "symmetry": "Ag", "relative_intensity": null, "raman_active": true, "kinetic_energy": "O 80%"}, {"frequency_cm-1": 296, "symmetry": "Bu (⊥ b)", "relative_intensity": 1, "raman_active": false, "kinetic_energy": "O 52%, Pd 40%"}, {"frequency_cm-1": 301, "symmetry": "Bg", "relative_intensity": null, "raman_active": true, "kinetic_energy": "O 76%, Pd 17%", "motion": "stretches Zn–O"}, {"frequency_cm-1": 344, "symmetry": "Au (∥ b)", "relative_intensity": 0, "raman_active": false, "kinetic_energy": "O 96%", "motion": "stretches Zn–O"}, {"frequency_cm-1": 346, "symmetry": "Bu (⊥ b)", "relative_intensity": 1, "raman_active": false, "kinetic_energy": "Pd 63%, O 36%"}, {"frequency_cm-1": 349, "symmetry": "Ag", "relative_intensity": null, "raman_active": true, "kinetic_energy": "Pd 72%, O 24%"}, {"frequency_cm-1": 416, "symmetry": "Ag", "relative_intensity": null, "raman_active": true, "kinetic_energy": "O 98%", "motion": "stretches Zn–O"}, {"frequency_cm-1": 441, "symmetry": "Bu (⊥ b)", "relative_intensity": 15, "raman_active": false, "kinetic_energy": "O 88%", "motion": "stretches Zn–O"}, {"frequency_cm-1": 480, "symmetry": "Bg", "relative_intensity": null, "raman_active": true, "kinetic_energy": "O 92%", "motion": "stretches Pd–O"}, {"frequency_cm-1": 500, "symmetry": "Bu (⊥ b)", "relative_intensity": 100, "raman_active": false, "kinetic_energy": "O 88%", "motion": "stretches Pd–O"}, {"frequency_cm-1": 506, "symmetry": "Bg", "relative_intensity": null, "raman_active": true, "kinetic_energy": "O 93%", "motion": "stretches Pd–O"}, {"frequency_cm-1": 507, "symmetry": "Ag", "relative_intensity": null, "raman_active": true, "kinetic_energy": "O 98%", "motion": "stretches Pd–O"}, {"frequency_cm-1": 519, "symmetry": "Au (∥ b)", "relative_intensity": 4, "raman_active": false, "kinetic_energy": "O 88%", "motion": "stretches Pd–O"}, {"frequency_cm-1": 528, "symmetry": "Ag", "relative_intensity": null, "raman_active": true, "kinetic_energy": "O 93%", "motion": "stretches Pd–O"}, {"frequency_cm-1": 535, "symmetry": "Bu (⊥ b)", "relative_intensity": 45, "raman_active": false, "kinetic_energy": "O 91%", "motion": "stretches Pd–O"}, {"frequency_cm-1": 540, "symmetry": "Au (∥ b)", "relative_intensity": 56, "raman_active": false, "kinetic_energy": "O 92%", "motion": "stretches Zn–O and Pd–O"}, {"frequency_cm-1": 552, "symmetry": "Bg", "relative_intensity": null, "raman_active": true, "kinetic_energy": "O 92%", "motion": "stretches Pd–O"}, {"frequency_cm-1": 557, "symmetry": "Bu (⊥ b)", "relative_intensity": 34, "raman_active": false, "kinetic_energy": "O 83%, Pd 16%", "motion": "stretches Pd–O"}, {"frequency_cm-1": 559, "symmetry": "Au (∥ b)", "relative_intensity": 75, "raman_active": false, "kinetic_energy": "O 90%", "motion": "stretches Pd–O"}, {"frequency_cm-1": 568, "symmetry": "Ag", "relative_intensity": null, "raman_active": true, "kinetic_energy": "O 98%", "motion": "stretches Pd–O"}, {"frequency_cm-1": 578, "symmetry": "Bu (⊥ b)", "relative_intensity": 72, "raman_active": false, "kinetic_energy": "O 83%, Pd 17%", "motion": "stretches Pd–O"}, {"frequency_cm-1": 587, "symmetry": "Bg", "relative_intensity": null, "raman_active": true, "kinetic_energy": "O 94%", "motion": "stretches Pd–O"}, {"frequency_cm-1": 594, "symmetry": "Au (∥ b)", "relative_intensity": 67, "raman_active": false, "kinetic_energy": "O 90%", "motion": "stretches Pd–O"}, {"frequency_cm-1": 608, "symmetry": "Ag", "relative_intensity": null, "raman_active": true, "kinetic_energy": "O 99%", "motion": "stretches Pd–O and Zn–O"}, {"frequency_cm-1": 657, "symmetry": "Bu (⊥ b)", "relative_intensity": 41, "raman_active": false, "kinetic_energy": "O 86%", "motion": "stretches Pd–O and Zn–O"}, {"frequency_cm-1": 665, "symmetry": "Ag", "relative_intensity": null, "raman_active": true, "kinetic_energy": "O 95%", "motion": "stretches Pd–O and Zn–O"}]}, "structure": {"cell": {"a": 9.688, "b": 5.918, "c": 5.197, "beta": 101.11}, "sites": [["Zn", "4i", 0.3002, 0, 0.9148], ["Pd", "2a", 0, 0, 0], ["Pd", "4h", 0, 0.2513, 0.5], ["O", "4i", 0.1063, 0, 0.3675], ["O", "4i", 0.3905, 0, 0.6129], ["O", "8j", 0.1224, 0.2279, 0.8611]], "relaxed_in": "r²SCAN", "starting_structure": "a calculated one from the Alexandria database"}, "ground_state": {"method": "r²SCAN", "program": "dft", "energy_above_hull_meV_per_atom": 28, "magnetic_order": "none"}, "notes_on_the_results": {"notes": ["The Born charges, as means over directions and each element's atoms, are 2.55 for Zn, 3.08 for Pd and −1.79 for O. A line's dipole needn't follow from the mean Born charges, since their principal values run from 2.21 to 3.17 for Zn, from 1.11 to 4.99 for Pd and from −2.63 to −0.49 for O."]}, "run_times": {"this_property": ["r²SCAN DFPT Γ-point phonons, permittivity and Born charges with their ground state (13 atoms, 180 k-points, further k-points of its own for the field's response): 61 s on 16 vCPUs (AMD EPYC)."]}}